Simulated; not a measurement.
{"material": "amorphous Si₅₀La₃₃B₁₇ oxide", "nominal_atomic_percent": {"B": 6.18, "La": 12.0, "O": 63.64, "Si": 18.18}, "how_its_cells_were_made": "The learned potential PET-MAD-S 1.6 cooled 6 melts of about 99 atoms (starting temperature 4200 to 4500 K) at 120 K/ps, with its pressure corrected to DFT's, to 45% of their starting temperature, and then to 300 K in a few ps. VASP, in r²SCAN+rVV10 without spin, then relaxed each glass's atoms and volume at 0 K. Springs kept the hot anions from pairing. So fast a quench leaves more disorder than a real glass has, and the composition may really crystallise or unmix.", "caution": "Some of these results are doubtful; see the notes after them.", "cell": "Number 3 of 6. One cell's values scatter about the glass's.", "atoms_in_the_cell": {"B": 6, "La": 12, "O": 63, "Si": 18}, "structure": {"method": "A learned potential's quench, last relaxed in r²SCAN+rVV10 by our DFT code.", "cubic_cell_side_angstrom": 11.17, "positions_angstrom": {"B": [[6.51, 5.0, 10.43], [8.66, 3.44, 6.46], [8.08, 8.79, 0.67], [6.98, 10.39, 8.01], [9.46, 5.7, 6.16], [6.7, 7.97, 5.18]], "La": [[4.04, 8.96, 4.89], [9.65, 8.19, 3.91], [0.89, 2.97, 1.49], [0.93, 6.74, 7.71], [6.12, 5.42, 6.58], [6.57, 6.91, 2.29], [9.95, 10.05, 9.1], [6.78, 2.27, 8.6], [0.42, 2.74, 7.83], [1.18, 7.94, 0.9], [7.98, 3.31, 3.18], [7.25, 0.03, 5.27]], "O": [[6.71, 5.32, 0.46], [4.82, 7.82, 9.62], [2.58, 2.09, 5.73], [6.57, 1.31, 3.26], [6.51, 9.07, 4.36], [8.32, 2.44, 1.08], [4.09, 0.47, 2.22], [8.8, 5.26, 9.69], [6.02, 4.96, 4.12], [10.35, 0.74, 0.49], [2.83, 3.19, 9.05], [6.31, 0.28, 7.45], [7.29, 7.3, 8.98], [5.07, 2.05, 10.04], [8.57, 5.77, 2.51], [4.39, 2.5, 3.88], [2.59, 1.05, 10.53], [4.4, 6.94, 3.67], [4.87, 0.01, 4.69], [2.77, 10.21, 8.86], [0.16, 4.85, 9.11], [6.46, 9.82, 9.15], [7.69, 7.09, 4.85], [10.93, 9.57, 2.11], [0.28, 0.99, 5.53], [9.58, 10.41, 4.72], [2.82, 8.27, 6.85], [10.02, 7.49, 8.83], [1.82, 2.91, 3.44], [8.98, 1.76, 4.77], [6.28, 4.65, 9.23], [8.98, 9.2, 10.97], [10.23, 3.07, 10.57], [1.48, 0.4, 1.59], [7.31, 3.31, 6.34], [6.75, 8.38, 0.19], [0.58, 9.19, 7.68], [2.78, 9.25, 2.22], [10.38, 4.03, 2.61], [2.16, 7.3, 9.87], [9.33, 2.84, 7.47], [3.25, 3.28, 0.43], [0.93, 9.97, 10.7], [1.9, 5.31, 1.28], [10.64, 0.93, 2.96], [8.54, 5.93, 7.22], [4.06, 5.78, 10.96], [3.38, 4.66, 4.7], [10.99, 6.8, 2.58], [4.63, 3.71, 7.14], [2.2, 11.08, 3.98], [2.4, 10.76, 6.41], [10.47, 5.52, 0.45], [3.67, 5.78, 8.36], [8.54, 1.14, 9.81], [1.9, 4.45, 7.06], [5.76, 7.75, 6.16], [4.41, 4.85, 2.15], [9.32, 4.42, 5.63], [8.16, 10.01, 7.44], [10.42, 6.57, 5.84], [8.21, 8.56, 2.0], [0.62, 0.66, 8.88]], "Si": [[5.0, 1.06, 3.46], [10.11, 5.53, 2.08], [8.73, 6.59, 8.72], [10.17, 0.72, 4.5], [3.55, 2.33, 10.28], [3.64, 6.72, 9.7], [4.49, 5.32, 3.71], [3.37, 4.85, 0.92], [6.34, 8.35, 9.77], [10.21, 4.7, 10.24], [9.21, 1.81, 11.1], [11.07, 11.1, 1.72], [2.68, 10.84, 2.42], [1.73, 11.04, 9.8], [3.3, 4.23, 7.84], [2.13, 9.58, 7.5], [1.88, 0.67, 5.36], [3.01, 3.08, 4.47]]}}, "density": {"method": "The volume that VASP's r²SCAN+rVV10 gave after the learned potential's quench.", "known_error": "It was 4% from the measured density (root mean square) in 45 oxide glasses and dense films.", "g_per_cm3": 3.87}, "thermal_conductivity": {"method": "Calculated by the harmonic theory of Allen and Feldman, in r²SCAN+rVV10 without spin, by our plane-wave PAW DFT code. That relaxed the cell's atoms again at its volume, to 0.003 eV/Å, and found its force constants by perturbation theory, at 500 eV and Γ. They were interpolated to 4×4×4 wavevectors, with the long-ranged forces of the Born charges. A mode's diffusivity sums its couplings to the others by the heat flux, and we gave that sum's delta function a Gaussian's standard deviation of 1.3 meV, which is four spacings of the lower half of the modes. The modes have Bose–Einstein statistics, and the structure is frozen at every temperature. Anharmonicity, the long free paths of sound waves, any electrons' heat and a film's interfaces are left out.", "known_error": "It usually reads low, and it failed its check on films. For about 55 bulk oxide glasses at room temperature, it gave a median 0.8 of the measured value, and 0.65 to 1.1 for eight in ten. About a quarter of those were measured as diffusivities, which we multiplied by our own heat capacities. For 19 oxide and nitride films the median was 0.8 too, but that range was 0.5 to 1.6, and it predicted the changes between one laboratory's films no better than assuming none. In–Zn and In–Ga–Zn oxides read 0.45 to 0.75, and no oxide of Hf or Zr could be checked. Other temperatures are nearly unchecked, and the cold values can be much lower still, as Si₃N₄'s was at 100 K.", "at_300_k_w_per_m_k": 0.576, "along_x_y_and_z_at_300_k_w_per_m_k": [0.594, 0.595, 0.539], "by_temperature_w_per_m_k": {"100 K": 0.343, "150 K": 0.438, "200 K": 0.501, "250 K": 0.544, "300 K": 0.576, "400 K": 0.62, "500 K": 0.648, "600 K": 0.666}}, "dielectric_response": {"method": "Perturbation theory in r²SCAN+rVV10 by our DFT code, on a shifted 2×2×2 mesh, with the ions' part from the harmonic modes at Γ. One soft mode can dominate that part in a cell.", "known_error": "These weren't themselves checked against measurements. In 356 oxide cells both constants were a median 2% above those of a method in VASP, whose static constant erred by about 25% against measured oxides. That one was 1.6 to 1.8 times too high for five of nine films with much La or Zr, and only 0.4 to 0.6 of the four highest measured constants, those of Nb₂O₅, SrTa₂O₆, LaLuO₃ and a bismuth borate.", "electronic_dielectric_constant": 2.9, "static_dielectric_constant": 10.2, "mean_born_charges_e": {"B": 2.06, "La": 3.99, "O": -1.89, "Si": 3.26}}, "notes_on_the_results": {"caution": ["In this cell, as last relaxed in r²SCAN+rVV10 by our DFT code, boron has only two neighbours within 2 Å at 1 of 6 sites. The learned potential's fast quench often leaves such atoms, which a real glass needn't have. In r²SCAN+rVV10, cells with them typically have a harmonic mode at 1,800 to 2,100 cm⁻¹, which cells without them lack."]}, "run_times": ["r²SCAN+rVV10 relaxation, perturbation theory with a field and Allen–Feldman sums in our DFT code (99 atoms): 416 s on 16 vCPUs (AMD EPYC)."]}